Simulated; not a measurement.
{"formula": "RaHCl", "space_group": "P4/nmm", "property": "spin–orbit splittings at the band edges", "method": {"name": "r²SCAN with spin–orbit coupling", "program": "dft", "known_error": "In our tests on 11 semiconductors with no atom heavier than tellurium, r²SCAN's split-off energies were typically 5% under the measured ones (in Carrier and Wei, arXiv:cond-mat/0403409), while its gaps are usually too narrow, and its spin splittings have had only one test against measurement (Sakano et al., arXiv:1205.3005)."}, "notes": ["The bands, and so the gap, were made self-consistent with spin–orbit coupling, with no atom moved.", "The crystal has an inversion, which with time reversal keeps every level twofold, so no band's spins are split.", "Coordinates of k are in the reciprocal axes of the conventional cell.", "The remaining notes are on the crystal's structure and ground state.", "Nearly all the compounds of Ra from which the hull is built are copies of like elements' compounds, so a missing competing phase is likelier than usual.", "The gap in r²SCAN+rVV10 is typically 20 to 30% too narrow, by our tests."], "structure": {"origin_choice": 2, "cell": {"a": 4.526, "c": 7.327}, "sites": [["Ra", "2c", 0.25, 0.25, 0.2089], ["H", "2a", 0.75, 0.25, 0], ["Cl", "2c", 0.25, 0.25, 0.6563]], "relaxed_in": "r²SCAN+rVV10", "starting_structure": "a guess, made by putting other elements into another crystal's structure, with its cell estimated from like compounds, by learned potentials and a fit to DFT's volumes"}, "values": {"r²SCAN_gap_without_the_coupling_eV": 3.93, "r²SCAN_gap_with_the_coupling_eV": 3.91, "valence_top_at": "near k = (0.19, 0.18, 0.5)", "conduction_bottom_at": "Z", "valence_spin_splitting_meV": 0, "valence_spin_splitting_coefficient_α_eV_Å": 0, "conduction_spin_splitting_meV": 0, "conduction_spin_splitting_coefficient_α_eV_Å": 0}, "ground_state": {"method": "r²SCAN+rVV10", "program": "dft", "energy_above_hull_meV_per_atom": 0, "magnetic_order": "none"}, "notes_on_the_results": {"notes": ["Without the coupling, neither edge is a threefold level that lies clear of the other bands, so no split-off energy is given."]}, "run_times": {"this_property": ["r²SCAN single point, 2 runs (6 atoms): 4 s (64 k-points) and 8 s (256 k-points) on 4 vCPUs (AMD EPYC).", "r²SCAN single point with band energies, 3 runs (6 atoms, 64 k-points): from 6 s (bands at 13 k-points) to 9 s (bands at 64 k-points) on 4 vCPUs (Intel Xeon), summing to 22 s.", "r²SCAN+SOC single point with band energies (6 atoms, 64 k-points, with a search for the band edges over many further k-points): 38 s on 16 vCPUs (Intel Xeon).", "Together these used 12 vCPU-minutes."]}}